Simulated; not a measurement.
{"formula": "KCd(NO2)3", "space_group": "R3", "property": "refractive index and optical absorption", "method": {"name": "r²SCAN by independent particles, moved to HSE06's gap, without excitons, local fields, phonons or spin–orbit coupling", "program": "dft", "known_error": "In our tests on 54 crystals with direct gaps over 1.2 eV, it missed the refractive index measured below the gap by 3% on average, while Abbe numbers were about a quarter too high, and absorption near the edge was often only half the measured."}, "notes": ["The nitrite ion also absorbs light near 3.5 eV, by an excitation within the ion, which a band gap leaves out (in water at 354 nm: Holliman et al., 2017, Sci. Rep. 7, 11105).", "Coordinates of k are in the reciprocal axes of the conventional cell.", "The remaining notes are on the crystal's structure and ground state.", "The gap in r²SCAN is typically 20 to 30% too narrow, by our tests."], "caution": "The crystal's structure or ground state is in some doubt; see the notes after the results.", "structure": {"cell": {"a": 7.589, "c": 9.032}, "sites": [["K", "3a", 0, 0, 0], ["Cd", "3a", 0, 0, 0.4726], ["N", "9b", 0.1676, 0.3882, 0.317], ["O", "9b", -0.0004, 0.2331, 0.289], ["O", "9b", 0.1146, 0.7385, 0.4253]], "relaxed_in": "r²SCAN", "starting_structure": "a measured one from the Crystallography Open Database"}, "values": {"refractive_index_at_long_wavelengths": 1.68, "electronic_permittivity": 2.84, "refractive_index_at_589_nm": 1.72, "refractive_index_at_589_nm_by_polarisation": {"across c": 1.71, "along c": 1.72}, "birefringence_at_long_wavelengths": 0.004, "birefringence_at_589_nm": 0.006, "abbe_number": 30, "onset_of_direct_absorption_at_1_per_μm_eV": 4.16, "onset_above_band_gap_eV": 0.02, "onset_of_direct_absorption_at_10_per_μm_eV": 5.05, "direct_absorption_at_589_nm_per_μm": 0, "efficiency_of_an_ideal_solar_cell_0.5_μm_thick_by_direct_absorption_percent": 0.0}, "ground_state": {"method": "r²SCAN", "program": "dft", "energy_above_hull_meV_per_atom": 112, "magnetic_order": "none"}, "notes_on_the_results": {"notes": ["Every transition is moved up by 1.46 eV, which makes the least direct gap 4.14 eV, as in HSE06. That is also its band gap.", "The transition across r²SCAN's least direct gap, at the zone-boundary point k = (0.5, 0, 0.5), is weak: its Kane energy 2|p|²/m is 0.05 eV, as a mean over polarisations (0.01 across c and 0.13 along c). The first transition at that point whose mean Kane energy is 1 eV or more lies 2.86 eV higher.", "Some polarisation reaches 1 per μm at 4.14 eV, and at 4.23 eV all of them do, a spread of 0.09 eV. By axis, it is first reached at 4.23 eV across c and 4.14 eV along c.", "Up to 11 eV, the mean ε₂, smoothed, has peaks of 0.71 at 4.5 eV, 0.74 at 5.9 eV, 6.8 at 6.8 eV and 0.85 at 8.8 eV.", "The onsets share the error of HSE06's gap. In our tests on crystals other than halides to which it gave 4 to 6 eV, HSE06 missed 14 measured band gaps by 0.4 eV on average, nearly always too narrow, and 28 edges of absorption by as much, either way.", "The remaining notes are on the crystal's structure and ground state.", "Learned potentials relaxed some other structures of this formula and put them higher, and DFT didn't calculate them, so one may still be lower."]}, "run_times": {"this_property": ["HSE06 single point with band energies (11 atoms, 54 k-points, bands at 2 k-points): 18 s on 16 vCPUs (AMD EPYC).", "r²SCAN single point with independent-particle optics, 2 runs (11 atoms, 108 k-points): 12 s (1 k-point for the optics, 18 empty bands) and 6.7 min (33 empty bands) on 4 vCPUs (AMD EPYC).", "Together these used 32 vCPU-minutes."]}}